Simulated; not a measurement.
{"formula": "YCoRuSi2", "space_group": "I-4m2", "property": "plasma frequency and Fermi velocity", "method": {"name": "r²SCAN", "program": "The DFT code and BoltzTraP2 26.3.1", "known_error": "In our tests on 28 metals, its plasma frequencies missed the measured ones by 13% in the median and were mostly too high, most of all in the magnets Fe and FeSn, at 1.7 and 2.6 times the measured."}, "notes": ["BoltzTraP2 interpolated the bands from 264 irreducible k-points. The sums over the Fermi surface are at 300 K, without spin–orbit coupling. The plasma frequency is Drude's, unscreened. All electrons are taken to have one mean free path λ, which isn't calculated. Correlations that make electrons heavier are left out.", "The remaining notes are on the crystal's structure and ground state.", "r²SCAN puts the magnetic metals Cr, Fe and Co too low in energy beside many of their compounds, so one that has been made can seem unstable, most of all where that element is among its competing phases."], "structure": {"cell": {"a": 4.002, "c": 9.7}, "sites": [["Y", "2a", 0, 0, 0], ["Co", "2c", 0, 0.5, 0.25], ["Ru", "2d", 0, 0.5, 0.75], ["Si", "4e", 0, 0, 0.3702]], "relaxed_in": "r²SCAN", "starting_structure": "a calculated one, made by putting other elements into a structure from the Materials Project or the Crystallography Open Database and relaxing it with the learned potential PET-OMat"}, "values": {"plasma_frequency_eV": 4.69, "rms_fermi_velocity_1e5_m_per_s": 5.96, "resistivity_times_mean_free_path_1e-16_ohm_m2": 13.6, "lowest_plasma_frequency_eV": 4.0, "highest_plasma_frequency_eV": 5.83, "resistivity_times_mean_free_path_along_best_axis_1e-16_ohm_m2": 9.01, "resistivity_times_mean_free_path_along_worst_axis_1e-16_ohm_m2": 18.2}, "ground_state": {"method": "r²SCAN", "program": "dft", "energy_above_hull_meV_per_atom": 5, "magnetic_order": "none"}, "notes_on_the_results": {"notes": ["The plasma frequency is 4.00 eV in the ab plane and 5.83 along c, with a root mean square of 4.69. On their own k-mesh, these sums have 0.37 states per eV and atom at the Fermi level.", "The resistivity times λ is 18.2 × 10⁻¹⁶ Ω m² in the ab plane and 9.01 along c, with a harmonic mean of 13.6."]}, "run_times": {"this_property": ["r²SCAN single point with band energies, 3 runs (5 atoms, 576 k-points): from 14 s (bands at 100 k-points) to 20 s (bands at 264 k-points) on 4 vCPUs (AMD EPYC), summing to 52 s.", "BoltzTraP2, band interpolation and Boltzmann transport, 2 runs (5 atoms, 4 bands): 6 s (100 irreducible k-points) and 6 s (264 irreducible k-points) on 4 vCPUs (AMD EPYC).", "Together these used 4.3 vCPU-minutes."]}}